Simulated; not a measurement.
{"formula": "LaMn3Ga4O12", "space_group": "Im-3", "property": "relaxed structure and formation energy", "method": {"name": "r²SCAN+U (U = 1.7 eV on Mn)", "program": "dft", "known_error": "On oxides and halides with a U in our tests, it missed measured formation enthalpies by 0.03 eV per atom and volumes by 1% on average. Its competing phases and elements may have used one too. Put on one zero, their energies agreed within 0.13 meV per atom in nine of ten, but about one magnetic run in fifty ended in another state."}, "notes": ["A learned potential took the relaxation's first steps, and DFT finished it. No distortion of lower symmetry was looked for, except any that an order of spins or orbitals brings, so the crystal may be unstable against one.", "The hull is built from a list of measured and predicted phases of these elements, in the same method. Most of those were relaxed by a learned potential and then loosely by DFT, which in a few left the potential's cell as it was.", "The energies of the metals with a U, and of O₂, F₂ and Cl₂, each have a shift that is fitted to measured formation enthalpies.", "Our list of phases has no other structure of this formula, so none was compared.", "Its gap is called direct or indirect in the zone of the magnetic cell, which is twice as large as the crystal's primitive cell and folds its bands.", "In our tests on oxides, the gap in r²SCAN with a U missed measured ones by 0.5 eV on average, and was about as often too wide as too narrow.", "r²SCAN+U can choose the wrong magnetic order, or give one to a crystal that really has none."], "caution": "Some of these results are doubtful; see the notes after them.", "structure": {"cell": {"a": 7.416}, "sites": [["La", "2a", 0, 0, 0], ["Mn", "6b", 0, 0.5, 0.5], ["Ga", "8c", 0.25, 0.25, 0.25], ["O", "24g", 0, 0.1767, 0.3096]], "relaxed_in": "r²SCAN+U (U = 1.7 eV on Mn)", "before_relaxation": {"source": "a calculated one from the Alexandria database", "space_group": "Im-3", "cell": {"a": 7.514}, "sites": [["La", "2a", 0, 0, 0], ["Mn", "6b", 0, 0.5, 0.5], ["Ga", "8c", 0.25, 0.25, 0.25], ["O", "24g", 0, 0.1765, 0.3086]]}}, "values": {"formation_energy_eV_per_atom": -2.338, "energy_above_hull_meV_per_atom": 16, "band_gap_eV": 2.99, "gap_is_direct": true, "least_direct_gap_eV": 2.99, "density_g_per_cm3": 6.31, "volume_Å3_per_atom": 10.19, "magnetic_order": "antiferromagnetic", "kind_of_order_is_decided_in_this_method": true, "net_moment_μB_per_formula_unit": 0.0, "dimensions_of_bonding": 3, "is_polar": false, "nearest_neighbours_Å": {"Mn–O": 1.93, "Ga–O": 1.98, "La–O": 2.64}, "neighbours": {"La": "12 O at 2.64 Å [LaO₁₂ icosahedron]", "Mn": "8 O (4 at 1.93 and 4 at 2.78 Å) [MnO₄ square, angles 86 to 94°; 4 more O at 3.32 Å]", "Ga": "6 O at 1.98 Å [GaO₆ octahedron]", "O": "2 Mn at 1.93 and 2.78 Å, 2 Ga at 1.98 Å and 1 La at 2.64 Å"}, "shortest_distances_of_other_pairs_Å": {"La–Ga": 3.21, "Mn–Ga": 3.21, "La–Mn": 3.71, "Mn–Mn": 3.71, "Ga–Ga": 3.71}, "lowest_mixture_of_other_formulas": [{"formula": "LaMn2O5", "space_group": "Pbam", "share_of_atoms": 0.4, "formation_energy_eV_per_atom": -2.631, "structure_is_from": "the Materials Project"}, {"formula": "MnGa2O4", "space_group": "Fd-3m", "share_of_atoms": 0.35, "formation_energy_eV_per_atom": -2.165, "structure_is_by_analogy": true}, {"formula": "Ga2O3", "space_group": "C2/m", "share_of_atoms": 0.25, "formation_energy_eV_per_atom": -2.176, "structure_is_from": "the Materials Project"}], "energy_above_that_mixture_meV_per_atom": 16}, "notes_on_the_results": {"notes": ["Through its 12 O, La shares faces with 8 Ga, edges with 6 Mn, and corners with 12 Mn. Through its 8 O, Mn shares edges with 2 La, 4 Mn and 8 Ga, and corners with 4 La. Through its 6 O, Ga shares faces with 2 La, edges with 6 Mn, and corners with 6 Ga (Ga–O–Ga 139°).", "The formation energy is relative to double hcp La, Mn's fitted energy, α-Ga and O₂'s fitted energy.", "Occupations of the d shells' natural orbitals, out of 1 for each spin, with U = 1.7 eV on Mn: Mn, majority 1.00 × 3, 0.97, 0.49 and minority 0.27, 0.10, 0.09, 0.05 × 2.", "The electrons with a U may settle in several states, and this is the lowest that a search found in this cell."]}, "run_times": {"relaxation_and_ground_state": ["The learned potential PET-OMat, first guess at the structure, which DFT may not use (20 atoms): 10 s on 4 vCPUs (AMD EPYC).", "r²SCAN+U single point, 9 runs (spin-polarised): from 11 s (20 atoms, 4×4×4 k-mesh) to 23 s (20 atoms, 6×6×6 k-mesh) on 4 vCPUs (AMD EPYC), summing to 2.3 min.", "r²SCAN+U single point, 3 runs (spin-polarised): from 11 s (40 atoms, 3×3×3 k-mesh, light settings) to 16 s (40 atoms, 108 k-points) on 16 vCPUs (AMD EPYC), summing to 41 s.", "r²SCAN+U search for the lowest filling of the orbitals, 2 runs (spin-polarised, light settings): 18 s (40 atoms, 2×2×2 k-mesh) and 27 s (20 atoms, 3×3×3 k-mesh) on 4 vCPUs (AMD EPYC).", "r²SCAN+U relaxation, 2 runs (20 atoms, spin-polarised): 9 s (4×4×4 k-mesh, 5 steps) and 24 s (6×6×6 k-mesh, 4 steps) on 16 vCPUs (AMD EPYC).", "r²SCAN+U single point with band energies, 2 runs (40 atoms, 108 k-points, spin-polarised): 11 s (bands at 4 k-points) and 24 s (bands at 15 k-points) on 16 vCPUs (AMD EPYC).", "Together these used 42 vCPU-minutes."]}}